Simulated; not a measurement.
{"formula": "MnCoNiGa", "space_group": "F-43m", "property": "magnetocrystalline anisotropy and orbital moments", "method": {"name": "r²SCAN with spin–orbit coupling, by second variation with a local stand-in for r²SCAN's exchange–correlation kernel in the spins' response", "program": "dft", "known_error": "We haven't tested its orbital moments against measurements."}, "notes": ["Orbital moments are means over a site's atoms, within atomic spheres, in second variation, and positive where parallel to the atom's spin.", "The finest k-mesh has 729 points, with 40 empty bands and a smearing of 0.1 eV.", "The remaining notes are on the crystal's structure and ground state.", "r²SCAN can give a metal moments that are too large, or that the real one lacks, and can choose the wrong order."], "values": {"anisotropy_constant_MJ_per_m3": null, "spin_magnetisation_T": 1.24, "orbital_moments_μB": {"spins along a": {"Mn": 0.01, "Co": 0.036, "Ni": 0.022}}}, "measured": ["Measured: saturation moment per atom 1.117 μB (5 K, SQUID magnetometry)."], "structure": {"cell": {"a": 5.739}, "sites": [["Mn", "4a", 0, 0, 0], ["Co", "4c", 0.25, 0.25, 0.25], ["Ni", "4d", 0.75, 0.75, 0.75], ["Ga", "4b", 0.5, 0.5, 0.5]], "relaxed_in": "r²SCAN", "starting_structure": "a calculated one from the Open Quantum Materials Database"}, "ground_state": {"method": "r²SCAN", "program": "dft", "energy_above_hull_meV_per_atom": 0, "magnetic_order": "ferromagnetic"}, "notes_on_the_results": {"notes": ["Spin–orbit coupling is added to the collinear state by second variation. In r²SCAN the spin moments within atomic spheres are Mn 3.38, Co 1.32, Ni 0.57, Ga −0.07 μB.", "The crystal and its order are cubic, so to second order in the coupling no direction is favoured. The fourth-order constant that is left isn't calculated. In a metal it is usually some hundredths of a MJ/m³, but can be much more where an atom has a large orbital moment."]}, "run_times": {"this_property": ["r²SCAN single point with force-theorem magnetic anisotropy (4 atoms, 9×9×9 k-mesh, spin-polarised): 29 s on 4 vCPUs (AMD EPYC)."]}}